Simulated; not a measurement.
{"formula": "SrFeRuGe2", "space_group": "I-4m2", "property": "relaxed structure and formation energy", "method": {"name": "r²SCAN", "program": "dft", "known_error": "On magnetic metals in our tests, it missed measured formation enthalpies by 0.08 eV per atom and volumes by 2% on average. Its competing phases and elements may have used any of our builds. Put on one zero, their energies agreed within 0.13 meV per atom in nine of ten, but about one magnetic run in fifty ended in another state."}, "notes": ["A learned potential took the relaxation's first steps, and DFT finished it. No distortion of lower symmetry was looked for, except any that an order of spins or orbitals brings, so the crystal may be unstable against one.", "The hull is built from a list of measured and predicted phases of these elements, in the same method. Most of those were relaxed by a learned potential and then loosely by DFT, which in a few left the potential's cell as it was.", "In our tests the cohesive energies of 22 transition metals missed by 0.4 eV per atom on average, and a compound carries its elements' errors in proportion.", "The states at the Fermi level are averaged over about 0.1 eV.", "Our list of phases has no other structure of this formula, so none was compared.", "r²SCAN puts the magnetic metals Cr, Fe and Co too low in energy beside many of their compounds, so one that has been made can seem unstable, most of all where that element is among its competing phases. In our tests, the formation energies of CoSb, Co₂P, Zr₂Co, HfCo₂, FeGe, FeSi and Cr₃Si lay about 0.1 to 0.2 eV per atom above measured ones, but those of Pt's alloys with Cr or Fe (CrPt₃, FePt, FePt₃ and Fe₃Pt) lay about as far below.", "A non-collinear magnetic order, of which none was calculated, may be lower.", "r²SCAN can give a metal moments that are too large, or that the real one lacks, and can choose the wrong order."], "caution": "Some of these results are doubtful; see the notes after them.", "values": {"formation_energy_eV_per_atom": -0.398, "energy_above_hull_meV_per_atom": 53, "cohesive_energy_eV_per_atom": 4.5, "band_gap_eV": 0.0, "states_at_fermi_level_per_eV_per_atom": 0.38, "unenhanced_sommerfeld_coefficient_mJ_per_K2_per_mol_of_atoms": 0.9, "density_g_per_cm3": 6.91, "volume_Å3_per_atom": 18.75, "magnetic_order": "ferromagnetic", "kind_of_order_is_decided_in_this_method": false, "net_moment_μB_per_formula_unit": 2.37, "dimensions_of_bonding": 3, "is_polar": false, "nearest_neighbours_Å": {"Fe–Ge": 2.45, "Ru–Ge": 2.45, "Sr–Ge": 3.22}, "neighbours": {"Sr": "8 Ge at 3.22 Å, 4 Fe at 3.49 Å and 4 Ru at 3.49 Å", "Fe": "4 Ge at 2.45 Å, 4 Ru at 2.87 Å and 4 Sr at 3.49 Å", "Ru": "4 Ge at 2.45 Å, 4 Fe at 2.87 Å and 4 Sr at 3.49 Å", "Ge": "2 Fe at 2.45 Å, 2 Ru at 2.45 Å, 1 Ge at 2.93 Å and 4 Sr at 3.22 Å"}, "lowest_mixture_of_other_formulas": [{"formula": "SrRu2Ge2", "space_group": "Fddd", "share_of_atoms": 0.5, "formation_energy_eV_per_atom": -0.55, "structure_is_by_analogy": true}, {"formula": "SrGe2", "space_group": "P-3m1", "share_of_atoms": 0.233, "formation_energy_eV_per_atom": -0.572, "structure_is_from": "the Materials Project"}, {"formula": "Fe9Ge", "space_group": "C2/m", "share_of_atoms": 0.222, "formation_energy_eV_per_atom": -0.05, "structure_is_by_analogy": true}, {"formula": "SrGe", "space_group": "Cmcm", "share_of_atoms": 0.044, "formation_energy_eV_per_atom": -0.721, "structure_is_from": "the Materials Project"}], "energy_above_that_mixture_meV_per_atom": 53}, "structure": {"cell": {"a": 4.061, "c": 11.367}, "sites": [["Sr", "2a", 0, 0, 0], ["Fe", "2c", 0, 0.5, 0.25], ["Ru", "2d", 0, 0.5, 0.75], ["Ge", "4e", 0, 0, 0.3712]], "relaxed_in": "r²SCAN", "before_relaxation": {"source": "a calculated one from the Alexandria database", "space_group": "I-4m2", "cell": {"a": 4.154, "c": 10.952}, "sites": [["Sr", "2a", 0, 0, 0], ["Fe", "2c", 0, 0.5, 0.25], ["Ru", "2d", 0, 0.5, 0.75], ["Ge", "4e", 0, 0, 0.3671]]}}, "notes_on_the_results": {"notes": ["The formation energy is relative to fcc Sr (ferromagnetic in r²SCAN, unlike the real metal; the moments lower that metal by about 8 meV per Sr atom), ferromagnetic bcc Fe, hcp Ru and diamond Ge.", "The magnetic order is undecided, since the lowest states are too close to rank with confidence."]}, "run_times": {"relaxation_and_ground_state": ["The learned potential PET-OMat, first guess at the structure, which DFT may not use (5 atoms): 11 s on 4 vCPUs (AMD EPYC).", "r²SCAN single point, 9 runs: from 9 s (5 atoms, 400 k-points, light settings) to 45 s (5 atoms, 12×12×12 k-mesh, spin-polarised) on 4 vCPUs (AMD EPYC), summing to 3.2 min.", "r²SCAN single point, 4 runs (spin-polarised): from 23 s (10 atoms, 288 k-points, light settings) to 97 s (20 atoms, 432 k-points) on 16 vCPUs (AMD EPYC), summing to 4.0 min.", "r²SCAN relaxation (5 atoms, 400 k-points, spin-polarised, 6 steps): 29 s on 4 vCPUs (AMD EPYC).", "r²SCAN relaxation, 2 runs (spin-polarised): 23 s (10 atoms, 225 k-points, 4 steps) and 64 s (20 atoms, 108 k-points, 5 steps) on 16 vCPUs.", "r²SCAN single point with band energies (5 atoms, 12×12×12 k-mesh, bands at 187 k-points, spin-polarised): 24 s on 16 vCPUs (AMD EPYC).", "Together these used 1.8 vCPU-hours."]}}